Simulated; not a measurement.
{"series": "A molecule breaks one of a surface atom's bonds (the etchant: H₂O₂; the proton's relay: none; the surface: Si(100)-(2×1), with one H on each dimer atom; the site: 1; the bond: to *SiH (a dimer bond); the atom's bonds to the solid: 3)", "what_changes": "the atom's end groups", "about": "These values are gathered from the members' own records, and the series may have further members that aren't given here. A pair of members is compared in the methods that have both. The methods disagree on it if two put it in opposite orders, each by more than any stated margin, and it's otherwise too close to tell if one is within that margin. Signs are counted likewise. A percentage is null where the mean size is within the margin. Agreement between methods doesn't show that they're right.", "quantities": [{"quantity": "the adsorption energy, in eV", "methods_and_checks": [{"for": ["(OH)", "H"], "about": "Plane-wave PAW DFT on slabs in the DFT code, with no zero-point terms. A learned potential proposed the structures, r²SCAN+rVV10 converged them, and any other method is a single point on those. Where 17 saddles from the same search were set against experiments, mostly for small molecules on silicon and metals, r²SCAN+rVV10's energy from the gas was off by 0.38 eV on average (70% of their mean size), and too low in 16. Against seven measured activation energies of eliminations from silanes, halodisilanes and germanes in the gas, r²SCAN+rVV10 with zero-point terms was off by 0.18 eV on average (8%), and missed our mark on the changes between like reactions (0.28 eV off, or about 100% of their mean size). On those molecules ωB97M-V (7%) and CCSD(T) (5%) met our marks. The highest step of one atom's removal didn't predict the measured activation energies of eight whole etches of Si and SiO₂, and missed our mark. Three of those, all by halogens or their atoms, had a stage for which no path to a stable product was found, and the other five were off by 0.8 eV on average (about 80%). RPBE has no dispersion term, so can put a state that dispersion binds, as it does a large adsorbed molecule, far too high. The methods' agreement is therefore also counted without it."}, {"for": ["F"], "about": "Plane-wave PAW DFT on slabs in the DFT code, with no zero-point terms. A learned potential proposed the structures, r²SCAN+rVV10 converged them, and any other method is a single point on those. Where 17 saddles from the same search were set against experiments, mostly for small molecules on silicon and metals, r²SCAN+rVV10's energy from the gas was off by 0.38 eV on average (70% of their mean size), and too low in 16. Against seven measured activation energies of eliminations from silanes, halodisilanes and germanes in the gas, r²SCAN+rVV10 with zero-point terms was off by 0.18 eV on average (8%), and missed our mark on the changes between like reactions (0.28 eV off, or about 100% of their mean size). On those molecules ωB97M-V (7%) and CCSD(T) (5%) met our marks. The highest step of one atom's removal didn't predict the measured activation energies of eight whole etches of Si and SiO₂, and missed our mark. Three of those, all by halogens or their atoms, had a stage for which no path to a stable product was found, and the other five were off by 0.8 eV on average (about 80%). RPBE has no dispersion term, so can put a state that dispersion binds, as it does a large adsorbed molecule, far too high. The methods' agreement is therefore also counted without it. A value “on a cluster” is a hybrid's on the slab, corrected to the named method on a cluster that is cut from it, and so isn't independent of that hybrid's."}], "members": [{"member": "(OH)", "note": "Its own record lists a doubt. A search for the etchant's first reaction there has a record of its own.", "r²SCAN+rVV10": -0.5, "HSE06-D3(BJ)": -0.45, "rev-vdW-DF2": -0.46, "RPBE": -0.03, "ωB97M-V": -0.46}, {"member": "F", "note": "Its own record lists a doubt.", "r²SCAN+rVV10": -0.41, "CCSD(T) on a cluster": -0.36, "HSE06-D3(BJ)": -0.35, "rev-vdW-DF2": -0.35, "RPBE": 0.1, "ωB97M-V on a cluster": -0.37}, {"member": "H", "note": "Its own record lists a doubt.", "r²SCAN+rVV10": -0.3, "HSE06-D3(BJ)": -0.27, "rev-vdW-DF2": -0.27, "RPBE": 0.14}], "agreement": {"margin": 0.03, "all methods but RPBE and CCSD(T) on a cluster and ωB97M-V on a cluster": {"on_each_member's_sign": {"agree": 3, "disagree": 0}, "on_each_pair's_order": {"agree": 3, "disagree": 0}}, "all methods": {"on_each_member's_sign": {"agree": 0, "disagree": 2, "too_close_to_tell": 1}, "on_each_pair's_order": {"agree": 3, "disagree": 0}}, "HSE06-D3(BJ) against r²SCAN+rVV10": {"on_each_member's_sign": {"agree": 3, "disagree": 0}, "on_each_pair's_order": {"agree": 3, "disagree": 0}, "mean_difference": 0.0467, "mean_absolute_difference_as_percent_of_the_mean_size": 11.6, "mean_absolute_difference_in_changes_between_members_as_percent_of_their_mean_size": 15.0}, "rev-vdW-DF2 against r²SCAN+rVV10": {"on_each_member's_sign": {"agree": 3, "disagree": 0}, "on_each_pair's_order": {"agree": 3, "disagree": 0}, "mean_difference": 0.0433, "mean_absolute_difference_as_percent_of_the_mean_size": 10.7, "mean_absolute_difference_in_changes_between_members_as_percent_of_their_mean_size": 15.0}, "RPBE against r²SCAN+rVV10": {"on_each_member's_sign": {"agree": 0, "disagree": 2, "too_close_to_tell": 1}, "on_each_pair's_order": {"agree": 3, "disagree": 0}, "mean_difference": 0.473, "mean_absolute_difference_as_percent_of_the_mean_size": 117.4, "mean_absolute_difference_in_changes_between_members_as_percent_of_their_mean_size": 35.0}}}, {"quantity": "the reaction energy, in eV", "methods_and_checks": [{"for": ["(OH)", "H"], "about": "Plane-wave PAW DFT on slabs in the DFT code, with no zero-point terms. A learned potential proposed the structures, r²SCAN+rVV10 converged them, and any other method is a single point on those. Where 17 saddles from the same search were set against experiments, mostly for small molecules on silicon and metals, r²SCAN+rVV10's energy from the gas was off by 0.38 eV on average (70% of their mean size), and too low in 16. Against seven measured activation energies of eliminations from silanes, halodisilanes and germanes in the gas, r²SCAN+rVV10 with zero-point terms was off by 0.18 eV on average (8%), and missed our mark on the changes between like reactions (0.28 eV off, or about 100% of their mean size). On those molecules ωB97M-V (7%) and CCSD(T) (5%) met our marks. The highest step of one atom's removal didn't predict the measured activation energies of eight whole etches of Si and SiO₂, and missed our mark. Three of those, all by halogens or their atoms, had a stage for which no path to a stable product was found, and the other five were off by 0.8 eV on average (about 80%). RPBE has no dispersion term, so can put a state that dispersion binds, as it does a large adsorbed molecule, far too high. The methods' agreement is therefore also counted without it."}, {"for": ["F"], "about": "Plane-wave PAW DFT on slabs in the DFT code, with no zero-point terms. A learned potential proposed the structures, r²SCAN+rVV10 converged them, and any other method is a single point on those. Where 17 saddles from the same search were set against experiments, mostly for small molecules on silicon and metals, r²SCAN+rVV10's energy from the gas was off by 0.38 eV on average (70% of their mean size), and too low in 16. Against seven measured activation energies of eliminations from silanes, halodisilanes and germanes in the gas, r²SCAN+rVV10 with zero-point terms was off by 0.18 eV on average (8%), and missed our mark on the changes between like reactions (0.28 eV off, or about 100% of their mean size). On those molecules ωB97M-V (7%) and CCSD(T) (5%) met our marks. The highest step of one atom's removal didn't predict the measured activation energies of eight whole etches of Si and SiO₂, and missed our mark. Three of those, all by halogens or their atoms, had a stage for which no path to a stable product was found, and the other five were off by 0.8 eV on average (about 80%). RPBE has no dispersion term, so can put a state that dispersion binds, as it does a large adsorbed molecule, far too high. The methods' agreement is therefore also counted without it. A value “on a cluster” is a hybrid's on the slab, corrected to the named method on a cluster that is cut from it, and so isn't independent of that hybrid's."}], "members": [{"member": "(OH)", "note": "Its own record lists a doubt. A search for the etchant's first reaction there has a record of its own.", "r²SCAN+rVV10": -5.59, "HSE06-D3(BJ)": -5.41, "rev-vdW-DF2": -5.23, "RPBE": -4.44, "ωB97M-V": -5.68}, {"member": "F", "note": "Its own record lists a doubt. It's to the lowest product found. The path's own is -5.34 eV in r²SCAN+rVV10.", "r²SCAN+rVV10": -5.61, "CCSD(T) on a cluster": -5.65, "HSE06-D3(BJ)": -5.42, "rev-vdW-DF2": -5.24, "RPBE": -4.5, "ωB97M-V on a cluster": -5.65}, {"member": "H", "note": "Its own record lists a doubt. It's to the lowest product found. The path's own is -5.04 eV in r²SCAN+rVV10.", "r²SCAN+rVV10": -5.28, "HSE06-D3(BJ)": -5.14, "rev-vdW-DF2": -4.98, "RPBE": -4.32}], "agreement": {"margin": 0.03, "all methods but RPBE and CCSD(T) on a cluster and ωB97M-V on a cluster": {"on_each_member's_sign": {"agree": 3, "disagree": 0}, "on_each_pair's_order": {"agree": 2, "disagree": 0, "too_close_to_tell": 1}}, "all methods": {"on_each_member's_sign": {"agree": 3, "disagree": 0}, "on_each_pair's_order": {"agree": 2, "disagree": 0, "too_close_to_tell": 1}}, "HSE06-D3(BJ) against r²SCAN+rVV10": {"on_each_member's_sign": {"agree": 3, "disagree": 0}, "on_each_pair's_order": {"agree": 2, "disagree": 0, "too_close_to_tell": 1}, "mean_difference": 0.17, "mean_absolute_difference_as_percent_of_the_mean_size": 3.1, "mean_absolute_difference_in_changes_between_members_as_percent_of_their_mean_size": 15.2}, "rev-vdW-DF2 against r²SCAN+rVV10": {"on_each_member's_sign": {"agree": 3, "disagree": 0}, "on_each_pair's_order": {"agree": 2, "disagree": 0, "too_close_to_tell": 1}, "mean_difference": 0.343, "mean_absolute_difference_as_percent_of_the_mean_size": 6.2, "mean_absolute_difference_in_changes_between_members_as_percent_of_their_mean_size": 21.2}, "RPBE against r²SCAN+rVV10": {"on_each_member's_sign": {"agree": 3, "disagree": 0}, "on_each_pair's_order": {"agree": 2, "disagree": 0, "too_close_to_tell": 1}, "mean_difference": 1.07, "mean_absolute_difference_as_percent_of_the_mean_size": 19.5, "mean_absolute_difference_in_changes_between_members_as_percent_of_their_mean_size": 57.6}}}]}